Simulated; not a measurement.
{"material": "amorphous SiO₂/largely crystalline HfO₂ with an oxide layer of 75% U and 25% Te", "family": "dipole layers between amorphous silica and largely crystalline hafnia", "design": {"dopant": "Te", "codopant": "U", "share": 75}, "added_cations_1e14_per_cm2": {"Te": 1.81, "U": 5.44}, "method": "Learned potentials made this structure. NEP89 quenched the two films, and PET-MAD relaxed them, and then, with every mass set to 25 u, melted the middle of the stack at 5000 K, held it at 3200 K for 4.5 ps, cooled it to 1400 K in 9 ps and then to 100 K, and relaxed it. r²SCAN at 500 eV (PAW, Γ point, dipole correction) then relaxed it for up to 12 steps, towards 0.12 eV/Å. Atoms tagged 0 stayed where the potentials put them, and those tagged 2 moved as one body. The undoped stacks' and crystalline oxides' values were calculated beforehand in the DFT code, with the same PAW files. A threshold shift is the vacuum step of a blank, which is the same stack with a layer of HfO₂, less this stack's.", "check_against_measurements": "This method missed its check: for six elements, differences between mean shifts were 0.32 V off, where 0.25 was allowed and predicting no change gives 0.44. That supports a large change's direction, and not its size. The other quantities are unchecked. No measured shift was compared for Te. No measured shift was compared for U.", "limits": "There is no silicon channel, gate metal or fixed charge, and the layer was put at the interface by hand. The potentials have no explicit long-range electrostatics. PET-MAD's energies favour large dipoles more than r²SCAN's do, so it probably exaggerates differences between layers. The slab's free faces can set its gap. The melt's height is fixed by an assumed volume for each oxide, which the added thickness mostly repeats.", "note": "This is one small glass. Its step scatters from glass to glass by 0.6 to 1.2 V, depending on the layer, so only the mean of many is a prediction. A state's shares are as the DFT code divides it among the atoms, and another division would give other shares.", "zero_of_the_shifts": "The blank only adds HfO₂ to HfO₂, which should shift nothing, yet its vacuum step lies 0.26 ± 0.05 V from that of the stack with no layer, for an unknown cause. So the zero of these shifts is unsure by about that much, and those from the blank were mostly more negative than the measured ones.", "threshold_shift_of_all_cells_V": {"mean": -0.305, "standard_error": 0.071, "cells": 121, "mean_from_the_stack_with_no_layer": -0.029}, "r2SCAN": {"vacuum_step_hafnia_less_silica_eV": -1.512, "slab_gap_eV": 1.607, "highest_filled_state_shares": {"O": 0.92, "Si": 0.02, "Hf": 0.0, "U": 0.05, "Te": 0.0}, "lowest_empty_state_shares": {"O": 0.1, "Si": 0.0, "Hf": 0.0, "U": 0.9, "Te": 0.0}, "threshold_shift_V": 0.246, "largest_force_left_eV_per_angstrom": 0.094, "dopants": {"Te": {"effective_coordination_number": 3.44, "oxygen_bond_angstrom": 1.936, "share_of_its_oxygens_on_Si": 0.0, "share_of_its_oxygens_on_Hf": 0.86}, "U": {"effective_coordination_number": 3.76, "oxygen_bond_angstrom": 1.967, "share_of_its_oxygens_on_Si": 0.3, "share_of_its_oxygens_on_Hf": 0.22}}, "Si_O_Si_bridges": 43, "oxygens_on_one_Si": 10, "O_O_bonds": 0}, "structure_from_the_learned_potentials": {"cell_angstrom": [10.5, 10.5, 31.0], "elements": "O O Si O O O O O O Si Si O Si Si Si O O O Si O O O Si O O O Si Si O O Si O O O Si O Si O O Si O O O O O Si O Si O Si Si O O Si Si Si O O O O O Si O O O O Si Si O O O O Hf O O Hf Hf O O Hf O O O Hf O O O O O O O O O Hf O O O Hf Hf O O Hf O Hf O O Hf O Hf O Hf O O O Hf O Hf Hf O O O O O Hf Hf O Hf Hf Hf Hf O O O O O O Hf O O O O Hf O O U O Te Te O U O O O O O O O O O U U O O O O U O O O O O O U O", "tags": "011110111000001011111011111000010110111000100010011000110110111011010101211221211111222112112222112221111222212121111222221121121111112211222222111111111111111111111111111111", "positions_angstrom": [[4.499, 5.243, 8.31], [2.082, 2.697, 9.846], [3.219, 0.907, 12.689], [6.649, 6.711, 12.897], [2.147, 5.863, 13.795], [5.368, 9.921, 8.14], [5.967, 3.041, 12.341], [9.345, 0.464, 9.685], [1.262, 4.517, 11.716], [0.792, 3.009, 8.961], [7.914, 2.068, 6.686], [8.447, 5.785, 8.82], [2.76, 0.124, 5.946], [0.438, 2.083, 6.176], [8.867, 6.955, 9.849], [2.792, 8.955, 5.532], [3.259, 1.092, 14.28], [9.402, 8.313, 9.105], [7.768, 5.574, 13.357], [7.528, 7.437, 10.564], [1.028, 9.565, 9.943], [0.823, 3.657, 5.791], [6.22, 7.373, 11.47], [5.971, 0.713, 10.163], [9.5, 9.248, 11.62], [7.773, 2.392, 10.599], [10.462, 9.198, 14.953], [3.788, 9.513, 8.333], [1.086, 4.467, 8.242], [6.609, 2.054, 5.681], [2.963, 7.455, 6.363], [5.092, 6.591, 10.617], [4.731, 3.863, 6.056], [4.821, 0.659, 12.475], [4.834, 5.172, 9.896], [4.02, 1.155, 5.527], [2.441, 3.567, 11.172], [2.114, 7.653, 11.446], [5.655, 8.872, 11.63], [8.201, 5.135, 7.362], [9.337, 1.757, 5.933], [6.716, 5.608, 6.794], [9.645, 1.3, 12.141], [8.079, 3.522, 7.39], [2.84, 0.066, 7.565], [6.01, 0.874, 8.556], [6.186, 4.287, 10.005], [5.057, 2.26, 6.214], [9.622, 5.495, 6.592], [9.242, 1.782, 10.628], [5.978, 10.445, 11.593], [3.342, 8.028, 7.84], [1.396, 0.926, 5.486], [5.08, 5.308, 6.781], [2.274, 9.145, 10.886], [6.981, 3.616, 11.229], [7.493, 1.018, 7.877], [2.334, 10.211, 12.127], [2.867, 2.382, 12.179], [1.676, 6.366, 6.38], [3.692, 4.483, 10.764], [8.944, 10.388, 12.651], [10.054, 2.991, 9.956], [4.261, 6.503, 5.983], [3.546, 9.502, 9.938], [0.615, 8.215, 13.838], [0.707, 5.04, 6.73], [9.936, 9.508, 10.06], [0.707, 1.94, 7.758], [3.879, 10.153, 19.936], [5.08, 1.998, 7.826], [7.366, 0.137, 12.386], [9.06, 4.75, 23.975], [1.634, 3.206, 15.181], [6.868, 2.202, 19.582], [3.808, 2.163, 25.081], [7.308, 2.164, 25.083], [4.202, 5.427, 16.282], [5.557, 6.112, 25.456], [2.203, 9.0, 20.142], [2.097, 2.251, 21.13], [5.583, 10.241, 21.834], [7.385, 10.129, 19.995], [2.273, 1.195, 16.025], [0.304, 8.887, 23.699], [9.061, 3.308, 25.505], [3.808, 8.886, 23.696], [5.532, 5.031, 21.86], [7.635, 3.256, 16.952], [3.812, 6.164, 23.497], [3.69, 4.764, 19.985], [0.334, 9.984, 19.981], [7.302, 8.885, 23.698], [9.052, 9.999, 23.982], [7.306, 6.166, 23.497], [9.053, 0.864, 25.455], [9.089, 7.487, 21.713], [0.337, 6.246, 21.377], [5.556, 10.002, 23.986], [7.312, 3.636, 23.689], [2.057, 3.305, 25.499], [0.364, 1.039, 21.297], [5.536, 2.298, 21.706], [5.479, 3.774, 20.243], [2.042, 5.136, 21.946], [0.308, 6.166, 23.496], [5.56, 4.752, 23.974], [5.557, 0.867, 25.462], [0.305, 7.409, 25.086], [3.954, 7.667, 19.818], [3.806, 7.41, 25.085], [10.034, 8.29, 16.283], [9.052, 8.554, 25.51], [5.59, 7.503, 21.709], [9.036, 8.867, 20.295], [9.168, 5.551, 17.684], [7.285, 6.318, 21.317], [0.306, 2.163, 25.079], [2.056, 6.11, 25.452], [3.81, 3.634, 23.687], [2.056, 0.864, 25.452], [0.304, 0.915, 23.496], [7.327, 7.717, 19.82], [7.249, 1.09, 21.363], [7.303, 7.41, 25.086], [9.02, 4.947, 21.672], [2.129, 3.412, 19.329], [2.056, 9.997, 23.98], [5.625, 8.866, 20.285], [3.727, 6.272, 21.368], [7.938, 4.631, 12.019], [6.713, 6.764, 16.959], [1.959, 7.536, 21.436], [2.092, 10.313, 21.838], [3.814, 0.915, 23.498], [2.056, 8.553, 25.508], [3.825, 1.148, 21.336], [9.086, 10.282, 21.854], [7.304, 0.916, 23.499], [0.308, 3.635, 23.685], [5.553, 8.557, 25.514], [2.06, 4.749, 23.974], [9.056, 6.112, 25.454], [5.559, 3.31, 25.5], [5.672, 1.884, 17.771], [4.11, 2.257, 19.539], [3.526, 8.319, 17.095], [9.287, 3.616, 20.003], [2.361, 7.331, 16.025], [0.386, 6.688, 17.383], [6.995, 5.055, 19.728], [5.443, 3.781, 18.015], [1.956, 8.464, 18.195], [1.792, 5.178, 17.914], [0.159, 2.272, 19.565], [9.282, 6.084, 13.6], [0.534, 5.663, 15.775], [9.209, 9.945, 14.17], [10.427, 7.379, 19.5], [5.358, 2.651, 14.258], [2.636, 4.69, 15.721], [9.015, 2.281, 21.433], [0.84, 10.459, 15.517], [10.005, 6.542, 10.934], [5.938, 0.104, 17.731], [0.732, 6.433, 12.621], [3.398, 10.141, 16.661], [4.306, 2.382, 16.185], [6.537, 1.497, 14.991], [0.44, 4.663, 20.042], [7.139, 4.779, 14.659], [2.126, 2.389, 17.665], [7.224, 5.062, 16.982], [4.123, 3.993, 14.012]]}, "structure_after_r2SCAN": {"cell_angstrom": [10.5, 10.5, 31.0], "elements": "O O Si O O O O O O Si Si O Si Si Si O O O Si O O O Si O O O Si Si O O Si O O O Si O Si O O Si O O O O O Si O Si O Si Si O O Si Si Si O O O O O Si O O O O Si Si O O O O Hf O O Hf Hf O O Hf O O O Hf O O O O O O O O O Hf O O O Hf Hf O O Hf O Hf O O Hf O Hf O Hf O O O Hf O Hf Hf O O O O O Hf Hf O Hf Hf Hf Hf O O O O O O Hf O O O O Hf O O U O Te Te O U O O O O O O O O O U U O O O O U O O O O O O U O", "tags": "011110111000001011111011111000010110111000100010011000110110111011010101211221211111222112112222112221111222212121111222221121121111112211222222111111111111111111111111111111", "positions_angstrom": [[4.499, 5.243, 8.31], [2.045, 2.747, 9.908], [3.229, 1.044, 12.732], [6.551, 6.776, 12.844], [2.006, 6.029, 13.867], [5.368, 9.921, 8.14], [5.953, 3.134, 12.414], [9.211, 0.498, 9.724], [1.247, 4.644, 11.774], [0.792, 3.009, 8.961], [7.914, 2.068, 6.686], [8.447, 5.785, 8.82], [2.76, 0.124, 5.946], [0.438, 2.083, 6.176], [8.82, 6.984, 9.833], [2.792, 8.955, 5.532], [3.264, 1.319, 14.323], [9.409, 8.348, 9.146], [7.68, 5.698, 13.382], [7.461, 7.472, 10.507], [0.962, 9.75, 10.011], [0.823, 3.657, 5.791], [6.151, 7.46, 11.419], [5.961, 0.769, 10.169], [9.43, 9.3, 11.66], [7.735, 2.495, 10.644], [10.438, 9.365, 14.982], [3.788, 9.513, 8.333], [1.086, 4.467, 8.242], [6.609, 2.054, 5.681], [2.963, 7.455, 6.363], [4.993, 6.725, 10.565], [4.731, 3.863, 6.056], [4.818, 0.762, 12.515], [4.796, 5.264, 9.898], [4.02, 1.155, 5.527], [2.405, 3.677, 11.197], [1.954, 7.802, 11.493], [5.641, 8.969, 11.628], [8.201, 5.135, 7.362], [9.337, 1.757, 5.933], [6.716, 5.608, 6.794], [9.626, 1.369, 12.137], [8.079, 3.522, 7.39], [2.84, 0.066, 7.565], [6.01, 0.874, 8.556], [6.178, 4.442, 10.101], [5.057, 2.26, 6.214], [9.622, 5.495, 6.592], [9.187, 1.844, 10.629], [5.956, 10.541, 11.618], [3.342, 8.028, 7.84], [1.396, 0.926, 5.486], [5.08, 5.308, 6.781], [2.22, 9.287, 10.916], [6.962, 3.718, 11.292], [7.493, 1.018, 7.877], [2.357, 10.332, 12.172], [2.875, 2.511, 12.209], [1.676, 6.366, 6.38], [3.651, 4.575, 10.754], [8.908, 10.479, 12.67], [10.023, 3.01, 9.923], [4.261, 6.503, 5.983], [3.49, 9.525, 9.935], [0.562, 8.341, 13.884], [0.707, 5.04, 6.73], [9.875, 9.575, 10.098], [0.707, 1.94, 7.758], [3.88, 10.543, 19.972], [5.08, 1.998, 7.826], [7.329, 0.244, 12.438], [9.067, 5.142, 23.993], [1.589, 3.463, 15.334], [6.814, 2.547, 19.57], [3.816, 2.556, 25.099], [7.316, 2.556, 25.101], [4.246, 5.777, 16.134], [5.565, 6.505, 25.474], [2.221, 9.395, 20.153], [2.118, 2.622, 21.174], [5.598, 10.637, 21.849], [7.411, 10.52, 20.026], [2.193, 1.424, 16.042], [0.312, 9.279, 23.717], [9.068, 3.7, 25.523], [3.815, 9.278, 23.714], [5.545, 5.424, 21.875], [7.705, 3.643, 17.096], [3.82, 6.556, 23.515], [3.695, 5.137, 20.013], [0.345, 10.366, 19.997], [7.31, 9.277, 23.716], [9.06, 10.391, 24.0], [7.314, 6.558, 23.515], [9.061, 1.256, 25.473], [9.118, 7.864, 21.695], [0.368, 6.616, 21.389], [5.563, 10.395, 24.004], [7.32, 4.028, 23.707], [2.065, 3.698, 25.517], [0.373, 1.412, 21.332], [5.542, 2.7, 21.722], [5.471, 4.172, 20.256], [2.042, 5.517, 21.956], [0.316, 6.559, 23.514], [5.568, 5.144, 23.992], [5.564, 1.26, 25.48], [0.312, 7.802, 25.104], [3.967, 8.052, 19.83], [3.814, 7.802, 25.103], [10.032, 8.537, 16.357], [9.06, 8.946, 25.528], [5.606, 7.9, 21.717], [9.045, 9.265, 20.306], [9.081, 5.987, 17.778], [7.285, 6.713, 21.321], [0.314, 2.555, 25.097], [2.063, 6.503, 25.47], [3.818, 4.027, 23.705], [2.064, 1.256, 25.47], [0.312, 1.308, 23.514], [7.336, 8.106, 19.832], [7.252, 1.483, 21.384], [7.31, 7.802, 25.104], [9.048, 5.315, 21.669], [2.144, 3.673, 19.294], [2.063, 10.39, 23.998], [5.636, 9.266, 20.297], [3.735, 6.649, 21.378], [7.937, 4.686, 12.117], [6.681, 7.094, 16.876], [1.96, 7.92, 21.429], [2.092, 10.692, 21.86], [3.822, 1.308, 23.516], [2.064, 8.945, 25.526], [3.838, 1.534, 21.37], [9.102, 10.663, 21.87], [7.311, 1.308, 23.517], [0.316, 4.028, 23.703], [5.561, 8.949, 25.532], [2.068, 5.142, 23.992], [9.064, 6.505, 25.472], [5.566, 3.702, 25.518], [5.651, 2.245, 17.774], [4.122, 2.635, 19.534], [3.506, 8.601, 17.096], [9.307, 4.011, 20.029], [2.302, 7.587, 16.089], [0.382, 6.956, 17.489], [6.983, 5.438, 19.737], [5.43, 4.165, 17.982], [1.976, 8.82, 18.212], [1.932, 5.26, 17.833], [0.178, 2.67, 19.626], [9.167, 6.274, 13.659], [0.424, 5.959, 15.926], [9.175, 10.086, 14.201], [10.46, 7.738, 19.466], [5.246, 2.911, 14.311], [2.676, 4.944, 15.743], [9.011, 2.672, 21.45], [0.832, 10.638, 15.492], [9.921, 6.558, 10.959], [5.84, 0.461, 17.903], [0.624, 6.568, 12.646], [3.428, 10.403, 16.612], [4.154, 2.888, 16.182], [6.373, 1.904, 15.396], [0.45, 5.085, 19.974], [7.009, 4.93, 14.69], [2.094, 2.391, 17.8], [7.199, 5.406, 16.997], [4.034, 4.255, 13.928]]}, "run_times": ["melt and quench of 2 cells with the learned potential PET-MAD, 64 runs (174 atoms): 2,227 to 6,177 s each on 4 vCPUs (AMD EPYC, Intel Xeon).", "r²SCAN relaxation, 127 runs (174 atoms): 573 to 6,241 s each on 16 vCPUs (AMD EPYC, Intel Xeon).", "HSE06 single point, 4 runs (174 atoms): 844 to 1,177 s each on 16 vCPUs (AMD EPYC)."]}